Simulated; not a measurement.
{"material": "amorphous Sn₇₅In₁₄W₁₁ oxide", "family": "amorphous oxide semiconductors", "design": {"base": "Sn", "second": "In", "second_percent": 14, "third": "W", "third_percent": 11, "fourth": null, "fourth_percent": 0}, "nominal_atomic_percent": {"In": 4.61, "O": 67.11, "Sn": 24.67, "W": 3.62}, "method": "One cell of this glass, which learned potentials quenched from the melt and DFT then relaxed. One cell's values scatter about the glass's. Springs kept the hot anions from pairing. So fast a quench leaves more disorder than a real glass has, and the composition may really crystallise or unmix. VASP then calculated the cells in r²SCAN+rVV10 at one k-point, without spin. A cell counts as relaxed if no force is over 0.15 eV/Å. A learned potential proposes how the ions follow a strain or a field, and directions in which it slides are pinned. That can leave one cell's modulus a fifth too high. The moduli are Voigt's averages, an upper bound. Neighbours are counted within 1.32 times the cation's usual distance to its three nearest anions, and their means are over the cations. The mean bond length averages each kind of bond's median. The formation energy is from the elements' crystals and molecules, whose runs had their own cutoff and k-meshes, with no correction. The electrons' responses are plain r²SCAN's. ε∞ is from our DFT code, by perturbation theory on a 3×3×3 mesh, with the cells as VASP had relaxed them. The ions' part of κ is VASP's, with Born charges from a finite field at one k-point. The spectrum is VASP's, of independent electrons on a 3×3×3 mesh, with the empty bands raised by HSE06's shift. Tauc's line is fitted where α is 30,000 to 200,000 per cm, and no gap is given where it ends well below the cells' lowest transitions. The index is at 633 nm, from our DFT code's ε∞, with that spectrum's dispersion.", "check_against_measurements": {"summary": "Against measurements on dense films and bulk glasses of oxides and oxynitrides, this method's mean error, and its root-mean-square error in a change, were: density 1% low and 5% (45 cases); Young's modulus 18% low and 21% (29 cases); index 1% high and 3% (34 cases); dielectric constant κ 3% low and 37% (76 cases); Tauc gap 13% low and 23% (31 cases, and 1 with no value). Over amorphous materials of all sorts, they were 1% high and 2% for 50 bond lengths, and 1% high and 13% for 53 coordination numbers. No formation energy or thermal conductivity was compared. Those cases had ε∞ from VASP's finite field at one k-point, so the index and κ with our DFT code's ε∞ haven't been compared with measurements.", "properties": {"density": {"bar": "met", "least_change_taken_as_resolved": "12%"}, "Young's modulus": {"bar": "missed, with an error in a change of 21% (23% among films), against a bar of 11% and 64% for predicting no change", "least_change_taken_as_resolved": "26%"}, "refractive index": {"bar": "missed, with an error in a change of 4.1% among films, against a bar of 3.5% and 19% for predicting no change", "least_change_taken_as_resolved": "7%"}, "dielectric constant κ": {"bar": "missed, with an error in a change of 37% (45% among films), against a bar of 15% and 90% for predicting no change", "least_change_taken_as_resolved": "57%"}, "mean bond length": {"bar": "missed, with an error in a change of 2.7% among films, against a bar of 2% and 22% for predicting no change", "least_change_taken_as_resolved": "4%"}, "mean coordination number": {"bar": "missed, with an error in a change of 13% (15% among films), against a bar of 10% and 69% for predicting no change", "least_change_taken_as_resolved": "17%"}}}, "atoms_in_the_cell": {"In": 4, "O": 68, "Sn": 25, "W": 4}, "density_g_per_cm3": 6.589, "youngs_modulus_gpa": 115.906, "mean_coordination": 5.879, "mean_bond_length_angstrom": 2.06, "formation_energy_ev_per_atom": -1.814, "static_dielectric_constant": 15.057, "refractive_index": 2.111, "tauc_gap_ev": 3.083, "bulk_modulus_gpa": 91.92, "shear_modulus_gpa": 44.93, "electronic_dielectric_constant": 4.25, "hse06_gap_between_levels_at_gamma_ev": 2.805, "failures": [], "structure_from_the_learned_potential": {"cubic_cell_side_angstrom": 11.072, "positions_angstrom": {"In": [[1.997, 2.693, 6.31], [8.913, 7.603, 0.839], [6.494, 2.592, 0.3], [5.708, 6.152, 0.237]], "O": [[6.939, 8.156, 10.815], [3.869, 4.795, 10.572], [4.732, 9.168, 8.192], [8.443, 3.038, 1.244], [5.099, 6.781, 9.426], [9.321, 0.8, 7.669], [9.973, 8.851, 10.381], [3.464, 6.736, 7.086], [2.891, 9.452, 5.967], [6.982, 5.53, 4.392], [0.023, 7.031, 8.299], [2.229, 1.83, 1.668], [3.925, 1.599, 6.162], [8.298, 4.15, 7.09], [0.495, 10.172, 8.078], [5.034, 0.752, 3.557], [2.685, 10.91, 3.131], [10.693, 3.495, 2.415], [0.963, 7.723, 5.365], [3.791, 10.182, 0.353], [8.099, 2.944, 4.723], [7.418, 6.467, 1.724], [1.607, 0.529, 5.507], [8.741, 6.608, 6.111], [10.237, 6.118, 0.307], [1.137, 10.496, 10.94], [8.408, 0.234, 10.75], [8.169, 9.086, 8.094], [10.721, 1.156, 10.208], [0.349, 9.864, 4.124], [2.449, 8.196, 2.597], [4.635, 7.33, 4.409], [0.912, 4.306, 10.958], [10.554, 0.787, 2.057], [1.665, 2.655, 4.211], [2.656, 10.981, 8.73], [2.322, 2.141, 10.145], [6.813, 1.436, 7.083], [4.815, 6.412, 2.038], [7.956, 10.653, 5.372], [10.05, 9.022, 6.399], [7.762, 6.288, 8.838], [9.678, 7.717, 3.395], [5.886, 4.299, 8.163], [7.376, 8.515, 4.24], [4.976, 1.541, 9.24], [5.794, 0.613, 0.703], [5.285, 9.954, 5.309], [0.878, 1.929, 7.871], [0.637, 4.416, 6.025], [7.677, 0.722, 2.714], [4.62, 2.791, 1.214], [6.386, 7.726, 6.791], [9.8, 4.956, 4.306], [6.88, 4.605, 10.644], [3.542, 3.739, 7.395], [9.442, 4.245, 9.678], [2.11, 7.398, 10.705], [2.457, 4.691, 2.285], [8.749, 9.555, 1.512], [7.467, 2.561, 9.489], [2.511, 5.444, 4.787], [0.769, 6.342, 3.099], [6.019, 9.275, 2.267], [1.884, 5.37, 8.511], [6.428, 10.345, 9.577], [10.18, 1.439, 4.564], [0.23, 8.862, 1.664]], "Sn": [[3.959, 5.318, 8.61], [10.234, 10.622, 0.451], [4.505, 8.272, 6.254], [9.098, 2.091, 2.942], [7.761, 0.708, 8.869], [1.54, 6.14, 6.569], [6.3, 7.223, 3.199], [0.767, 6.15, 10.002], [10.07, 4.082, 0.562], [7.0, 10.084, 0.631], [8.609, 1.398, 5.939], [0.87, 4.44, 3.827], [6.456, 8.169, 8.818], [6.632, 10.495, 3.819], [2.136, 9.002, 0.749], [4.419, 10.719, 9.489], [3.652, 0.03, 4.97], [10.173, 8.804, 8.434], [3.168, 6.409, 3.169], [0.942, 0.884, 3.479], [8.129, 8.628, 6.045], [2.754, 3.539, 0.643], [0.888, 9.771, 6.113], [5.135, 2.486, 7.513], [4.023, 0.863, 1.784]], "W": [[8.397, 5.02, 5.353], [0.279, 8.099, 3.372], [7.783, 4.515, 8.928], [1.255, 0.986, 9.329]]}}, "structure_relaxed_by_dft": {"cubic_cell_side_angstrom": 10.979, "positions_angstrom": {"In": [[1.937, 2.705, 6.285], [8.854, 7.338, 0.91], [6.435, 2.576, 0.224], [5.641, 6.057, 0.239]], "O": [[6.88, 8.061, 10.738], [3.942, 4.736, 10.487], [4.675, 9.122, 8.142], [8.392, 2.911, 1.125], [5.058, 6.736, 9.333], [9.313, 0.842, 7.59], [9.944, 8.576, 10.362], [3.355, 6.714, 7.064], [2.828, 9.391, 5.948], [6.819, 5.487, 4.384], [0.024, 6.952, 8.164], [2.227, 1.789, 1.63], [3.9, 1.593, 6.158], [8.242, 4.049, 6.922], [0.451, 10.112, 8.091], [5.027, 0.796, 3.587], [2.681, 10.82, 3.147], [10.658, 3.337, 2.317], [0.924, 7.667, 5.301], [3.687, 10.139, 0.338], [7.947, 2.903, 4.578], [7.263, 6.329, 1.745], [1.574, 0.588, 5.525], [8.696, 6.546, 5.989], [10.099, 5.827, 0.282], [0.984, 10.502, 10.736], [8.477, 0.101, 10.584], [8.087, 9.111, 8.053], [10.747, 1.742, 10.424], [0.333, 9.828, 4.131], [2.359, 8.135, 2.59], [4.538, 7.267, 4.413], [1.053, 4.277, 10.875], [10.441, 0.702, 2.079], [1.699, 2.647, 4.173], [2.602, 0.032, 8.65], [2.452, 2.177, 10.047], [6.744, 1.385, 6.997], [4.666, 6.446, 1.987], [7.925, 10.584, 5.327], [9.965, 8.933, 6.367], [7.793, 6.274, 8.687], [9.647, 7.64, 3.238], [5.877, 4.307, 8.035], [7.343, 8.432, 4.167], [4.98, 1.597, 9.202], [5.74, 0.593, 0.692], [5.246, 9.86, 5.292], [0.808, 1.995, 7.88], [0.482, 4.367, 5.966], [7.642, 0.631, 2.617], [4.648, 2.806, 1.28], [6.338, 7.666, 6.744], [9.647, 4.884, 4.086], [6.912, 4.592, 10.491], [3.496, 3.724, 7.344], [9.49, 4.189, 9.384], [2.025, 7.374, 10.577], [2.468, 4.62, 2.326], [8.615, 9.329, 1.545], [7.489, 2.508, 9.372], [2.436, 5.364, 4.823], [0.794, 6.278, 3.062], [5.878, 9.206, 2.262], [1.824, 5.275, 8.469], [6.357, 10.281, 9.531], [10.107, 1.503, 4.534], [0.27, 8.927, 1.666]], "Sn": [[3.896, 5.301, 8.534], [10.109, 10.372, 0.588], [4.435, 8.207, 6.245], [8.998, 2.075, 2.874], [7.736, 0.643, 8.751], [1.425, 6.068, 6.556], [6.168, 7.185, 3.169], [0.676, 6.071, 9.937], [10.167, 3.584, 0.302], [6.943, 9.967, 0.646], [8.545, 1.458, 5.888], [0.789, 4.369, 3.764], [6.411, 8.11, 8.762], [6.586, 10.404, 3.799], [2.078, 8.977, 0.701], [4.358, 10.694, 9.4], [3.627, 0.051, 4.973], [10.071, 8.707, 8.413], [3.092, 6.337, 3.204], [0.929, 0.904, 3.464], [8.057, 8.56, 5.987], [2.804, 3.534, 0.682], [0.849, 9.764, 6.128], [5.119, 2.51, 7.449], [4.026, 0.876, 1.823]], "W": [[8.3, 4.965, 5.226], [0.345, 8.05, 3.394], [7.786, 4.494, 8.794], [1.221, 1.114, 9.365]]}}, "run_times": ["r²SCAN response to a field in our DFT code, 4 runs (101 to 102 atoms): 33 to 36 s each on one H100."]}